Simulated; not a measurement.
{"formula": "CuC10O2N2H8S2", "space_group": "P-1", "property": "band gap and magnetic moments under pressure", "method": {"name": "r²SCAN+rVV10, from cells of slightly less and more volume with the shape and atoms relaxed, at 0 K", "program": "dft", "known_error": "In our tests of r²SCAN on nine mostly stiff crystals without moments, the gap's dE/d ln V was on average 1.0 eV from the measured one and its dE/dP 7 meV per GPa, though a soft crystal's error per GPa can be many times that, and those tests say nothing of a magnet's slopes."}, "notes": ["Its molecules, chains or layers are only weakly bound to one another, so the modulus, and any slope per GPa, is rough.", "The remaining notes are on the crystal's structure and ground state.", "Without a U, the gap in r²SCAN+rVV10 of a compound with moments on an open d shell can be several times too narrow.", "r²SCAN+rVV10 can choose the wrong magnetic order, or give one to a crystal that really has none."], "caution": "Some of these results are doubtful; see the notes after them.", "values": {"gap_slope_with_pressure_meV_per_GPa": -70.8, "gap_slope_with_log_volume_eV": 0.97, "least_direct_gap_slope_with_log_volume_eV": 0.59, "log_moment_slope_with_log_volume": null, "hydrostatic_bulk_modulus_GPa": 13.7}, "structure": {"cell": {"a": 4.015, "b": 7.508, "c": 8.86, "alpha": 82.53, "beta": 87.98, "gamma": 86.46}, "sites": [["N", "2i", 0.3053, 0.7283, 0.8452], ["H", "2i", 0.0872, 0.3619, 0.4821], ["H", "2i", 0.2518, 0.0508, 0.4365], ["H", "2i", 0.2746, 0.4557, 0.9035], ["H", "2i", 0.3207, 0.6205, 0.3033], ["Cu", "1a", 0, 0, 0], ["C", "2i", 0.2588, 0.3384, 0.3888], ["C", "2i", 0.3503, 0.1643, 0.3649], ["C", "2i", 0.394, 0.5562, 0.8244], ["C", "2i", 0.3867, 0.481, 0.2916], ["C", "2i", 0.4273, 0.8723, 0.754], ["O", "2i", 0.0879, 0.7542, 0.9587], ["S", "2i", 0.3007, 0.0854, 0.7893]], "relaxed_in": "r²SCAN+rVV10", "starting_structure": "a measured one from the Crystallography Open Database"}, "ground_state": {"method": "r²SCAN+rVV10", "program": "dft", "energy_above_hull_meV_per_atom": 350, "band_gap_eV": 1.24, "magnetic_order": "ferromagnetic", "kind_of_order_is_decided_in_this_method": false}, "notes_on_the_results": {"notes": ["With 2% less and more volume (steps of 0.02 in ln V), and the shape and atoms relaxed, in the same magnetic order, the pressure changes by +0.30 and −0.25 GPa, which is a bulk modulus of 13.7 GPa. Each 1% of volume changes a by 0.51%, b by 0.24% and c by 0.25%, and the angles too.", "The r²SCAN+rVV10 gap changes by −20 meV when squeezed and by +19 meV when stretched, so dE/d ln V is 0.97 eV and dE/dP is −70.8 meV per GPa.", "The least direct gap changes by −12 meV when squeezed and by +12 meV when stretched, so its dE/d ln V is 0.59 eV and its dE/dP is −43.3 meV per GPa.", "The moments are too weak for a slope, at 0.047 μB per atom. From the squeezed cell to the stretched one, the integral of the spin density's size is 0.047, 0.047 and 0.047 μB per atom.", "A slope of under 1 eV in the volume is within the method's error, so even its sign is unsure.", "The remaining notes are on the crystal's structure and ground state.", "The magnetic order is undecided, since the lowest states are too close to rank with confidence.", "The gap depends on the order: in r²SCAN+rVV10 and on the same k-points, another state, with opposed spins and no net moment, has a gap that is 0.07 eV wider."]}, "run_times": {"this_property": ["r²SCAN+rVV10 relaxation in a fixed cell, 11 runs (25 atoms, 150 k-points, spin-polarised): from 23 s (3 steps) to 2.0 min (7 steps) on 16 vCPUs, summing to 13 min.", "r²SCAN+rVV10 single point with band energies, 3 runs (25 atoms, 150 k-points, bands at 62 k-points, spin-polarised): 33 to 84 s each on 16 vCPUs (Intel Xeon), summing to 2.6 min.", "Together these used 4.2 vCPU-hours."]}}